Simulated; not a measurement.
{"formula": "BN", "space_group": "P6_3/mmc", "property": "point defect", "of": {"defect": "Ru on B's site"}, "method": {"name": "DD-RSH-CAM supercell at one k-point, with the atoms relaxed from where r²SCAN+rVV10 left them after a search in PBEsol, and corrected for its size, with r²SCAN+rVV10's changes of energy in a larger supercell of 200 atoms", "program": "VASP 6.6.1, with our DFT code for the band gap and the permittivities, and pydefect 0.10.1 for the correction", "known_error": "Only four levels of V to Ni in semiconductors were checked, which were 0.5 eV from measured ones on average and up to 1.2; those tests had no larger supercell, no relaxation in the hybrid and no 4d or 5d guest. This method failed a later check on impurities of many sorts, though it would have passed without the cases in Ge. It missed 6 of 24 measured levels, and we allowed at most a fifth. With each missed one put at a band edge, it was off by 19% of the gap on average, and a guess of mid-gap by 28%. That leaves out 82 more, which it hadn't settled or hadn't been run for. Of the 17 in hosts other than Ge it missed 3, and was off by 14%, against that guess's 25%."}, "notes": ["Charges from +3 to −3 were calculated, in a supercell of 96 atoms whose images lie 9.9 Å apart. There, at one mean-value k-point, away from Γ, VASP relaxed 21 defect structures with PBEsol, and then, with r²SCAN+rVV10, the best at each charge that the defect held. A relaxation stops, often at its first step in the second functional, once it is predicted to gain under 4 meV more in the first or 8 meV in the second, and that gain is counted. One that runs out of steps may have up to 50 meV left. The size correction (after Kumagai and Oba) uses a static permittivity of 3.2 to 6.3 by axis.", "The remaining notes are on the crystal's structure and ground state.", "The gap in r²SCAN+rVV10 is typically 20 to 30% too narrow, by our tests."], "caution": "Some of these results are doubtful; see the notes after them.", "structure": {"cell": {"a": 2.501, "c": 6.526}, "sites": [["B", "2c", "1/3", "2/3", 0.25], ["N", "2d", "1/3", "2/3", 0.75]], "relaxed_in": "r²SCAN+rVV10", "starting_structure": "a measured one from the Crystallography Open Database"}, "values": {"stable_charges": null, "transition_levels": null}, "ground_state": {"method": "r²SCAN+rVV10", "program": "our DFT code", "energy_above_hull_meV_per_atom": 0, "magnetic_order": "none"}, "notes_on_the_results": {"notes": ["VASP then relaxed the perfect cell and seven of the defect's structures in DD-RSH-CAM, on the same lattice but without dispersion forces. The perfect cell's atoms hardly moved. The valence-band top is the perfect cell's highest level, moved by r²SCAN's step from its k-point to the true top, and the gap of 6.7 eV is DD-RSH-CAM's by our DFT code. DD-RSH-CAM's share of exact exchange falls from 100% at short range to 26% at long range, which is the inverse of the crystal's electronic permittivity, and is half way between at 0.3 Å.", "With r²SCAN+rVV10, VASP also relaxed the states that are stable or nearly so in a larger supercell, of 200 atoms whose images lie 12.5 Å apart, and corrected them likewise. That changed their energies by −0.08 eV at +2, −0.01 eV at +1, −0.02 eV at 0, −0.03 eV at −1, −0.09 eV at −2 and −0.22 eV at −3. DD-RSH-CAM wasn't run in that cell, and its energies at those charges are given the same changes. A still larger cell might move a level by up to as much again, either way.", "Its levels in DD-RSH-CAM aren't settled, since not every run finished soundly.", "Counting from the valence-band top, the study from r²SCAN+rVV10's energies, in HSE06's gap of 5.5 eV, has (+2/+1) at 0.12 eV; (+1/0) at 1.96 eV; (0/−1) at 3.19 eV; (−1/−2) at 5.26 eV; (−2/−3) at 5.44 eV. That puts (+2/+1) 5.40 eV, (+1/0) 3.55 eV, (0/−1) 2.33 eV, (−1/−2) 0.26 eV and (−2/−3) 0.08 eV below HSE06's conduction-band bottom.", "These further numbers aren't settled. A state at a charge of −1 isn't counted, since in the hybrid even the atoms far from the defect moved a long way. If it is counted, then by DD-RSH-CAM's own states, at +3, +2, +1, 0, −1, −2 and −3, (+2/+1) lies 0.24 eV above the valence-band top, (+1/0) lies 2.28 eV above the valence-band top, (0/−1) lies 2.78 eV below the conduction-band bottom, (−1/−2) lies 0.51 eV below the conduction-band bottom and (−2/−3) lies 0.43 eV below the conduction-band bottom.", "The functionals r²SCAN+rVV10 and HSE06 agree that this defect can turn positive (a donor level) or negative (an acceptor level), but not on its charges: in r²SCAN+rVV10 it is stable at a charge of +2, +1, 0, −1, −2 and −3; in HSE06 at +1, 0, −1, −2 and −3. A level counts here however deep it is, and needn't dope the crystal. The defect has no settled list of charges in DD-RSH-CAM. Of the levels that can be compared, (+1/0) differs most: r²SCAN+rVV10 and HSE06 put it 36% and 33% of the way up their gaps, and differ by 3% of the gap. Levels that aren't settled in DD-RSH-CAM are left out of this comparison, and the functionals may differ more on those. These results aren't independent: each hybrid starts from r²SCAN+rVV10's structures and spins and tries no other charge, and r²SCAN+rVV10 takes HSE06's band edges.", "Across a series of dopants on B's site in this crystal, r²SCAN+rVV10, HSE06 and DD-RSH-CAM mostly agree on the trend of the levels that all three give as values. Among 12 dopants, 66 pairs of those levels have the same charges and lie at least 5% of the gap apart in some functional, and all three put 54 of these pairs in the same order. That leaves out any level that one of them doesn't settle, on which they may agree less. On whether a dopant can turn positive, negative, both or neither anywhere in the gap, they agree for 9 of the 9 whose stable charges all three give."]}, "run_times": {"this_property": ["Our DFT code, r²SCAN DFPT permittivity and Born charges with their ground state (4 atoms, 324 k-points, further k-points of its own for the field's response): 16 s on 4 vCPUs (Intel Xeon).", "Our DFT code, RPA@r²SCAN dielectric matrix at one q-point with its ground state (4 atoms, 18 k-points, 317 empty bands, 150 eV screening cutoff): 2 s on 4 vCPUs (AMD EPYC).", "Our DFT code, DD-RSH-CAM single point (4 atoms, 192 k-points): 3 s on 16 vCPUs (AMD EPYC).", "Our DFT code, DD-RSH-CAM's screened stand-in single point with band energies (4 atoms, 192 k-points, bands at 6 k-points): 11 s on 16 vCPUs (AMD EPYC).", "Our DFT code, r²SCAN single point, 2 runs (4 atoms): 3 s (324 k-points) and 7 s (1,350 k-points) on 4 vCPUs.", "Our DFT code, r²SCAN single point with band energies, 4 runs (4 atoms): from 2 s (720 k-points, bands at 4 k-points) to 4 s (324 k-points, bands at 140 k-points) on 4 vCPUs, summing to 12 s.", "Our DFT code, HSE06 single point with band energies (4 atoms, 192 k-points, bands at 6 k-points): 12 s on 16 vCPUs (AMD EPYC).", "Our DFT code, r²SCAN DFPT Γ-point phonons, permittivity and Born charges with their ground state (4 atoms, 324 k-points, further k-points of its own for the field's response): 8 s on 4 vCPUs (Intel Xeon 6975P-C).", "pydefect, finite-size charge corrections, 36 runs: 2 to 4 s each on 4 vCPUs (AMD EPYC), summing to 84 s.", "Its runs, timed or not, include those on the perfect crystal, and the semilocal search for the defect's structures."]}}